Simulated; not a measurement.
{"fragment": "BOC(CF3)(CHC(CF3)(O))", "formula": "BC5HO2F6", "face": "Rh(211)", "about": "Part of a network of reactions for the thermal atomic layer deposition of Rh on itself. The slab was cut from the crystal at rev-vdW-DF2's lattice (a = 3.811 Å), and is 8.4 Å thick, with its lowest 50% of atoms held. It has (111) terraces three atoms wide, between (100) steps. In rev-vdW-DF2's tests of this slab with Cl, CO and an adatom, a finer k-mesh than the energies' moved an energy of adsorption by up to 0.02 eV (1.3%), a wider cell (where the site was the same) by 0.006 eV (0.4%), and more held layers by 0.03 eV (1.7%), where the percentages are of those energies' mean size. The clean slab has no moment in rev-vdW-DF2, but r²SCAN+rVV10 has a magnetic state that is 2 meV an atom lower, which isn't used.", "method": "Plane-wave PAW DFT. rev-vdW-DF2 made the structures and vibrations, from starts that learned potentials proposed, and r²SCAN+rVV10, optB88-vdW and RPBE are single points on those structures. optB88-vdW is close kin to rev-vdW-DF2, so their agreement shows little, and RPBE has no dispersion, so it binds large fragments too weakly. A star marks what is adsorbed. Each fragment is alone in its cell on a clean face, where a film that grows is crowded and rough. Energies are electronic, with no zero-point energy unless they say so. The slab is Rh120, with its lowest 60 atoms held, in a cell of 1.78 nm² by 25 Å, with a dipole correction. Its k-mesh is 2×2 shifted for structures and 2×2 shifted for energies, which are extrapolated from a Gaussian smearing of 0.2 eV. Each energy had a search for lower electronic states. rev-vdW-DF2's also tested for a magnet, and the other methods have spin only where it found one. Free molecules and solids were relaxed in rev-vdW-DF2 too, in cells and meshes of their own, and each method has one cutoff for them and the slab. Atoms count as bonded within 1.22 times the sum of their covalent radii plus 0.1 Å, and hollows of different stacking aren't told apart. Wavenumbers are with the slab held still, so by the reduced mass the stretch of a bond to one of its atoms is too low, by up to about half where that atom is much the lighter.", "search": "The learned potential PET-MAD relaxed 112 starts, which were made by docking it at random sites. It then tried 96 changes to the lowest. Another learned potential relaxed 144 more starts. DFT relaxed 4 of the proposed structures.", "known_errors": ["Against 9 binding energies of H, O and small molecules on Ru, Rh and Ir, derived from measurements, the mean absolute error was 0.33 eV (29% of the mean size) in rev-vdW-DF2, 0.49 (43%) in r²SCAN+rVV10, 0.33 (29%) in optB88-vdW and 0.29 (25%) in RPBE. In rev-vdW-DF2, all of them were too strong. RPBE's error is mostly that of NH₃ and two alkanes, which it binds too weakly or not at all. In rev-vdW-DF2, 7 differences between them of over 0.2 eV (0.61 on average) were 25% off, and 100% had the right sign. So rev-vdW-DF2 missed our pass mark (0.2 eV and 25%, with differences under 50% off and 85% right in sign). Trends between faces are barely tested. No measured case had a halogen, a precursor or a large ligand, or was on Mo or a compound.", "A random 75 early fragments were searched again, about three times as hard and from another seed. In rev-vdW-DF2 that found a state over 0.1 eV lower (3% of a mean formation energy) in 6 of them, by at most 0.8 eV. The larger ones among them had had about 50 to 65 starts on PET-MAD, where later ones have 112."], "first_starts_that_became_something_else_on_PET-MAD": {"cyclo[BC(CF3)(CHC(CF3)(O))O]*": 18, "BOC(CC(CF3)(O))(CF3)* + H*": 1}, "formation_energy_eV": {"reaction": "BH3(g) + 2 H2O(g) + 5 CH4(g) + 6 HF(g) → BOC(CF3)(CHC(CF3)(O))* + 16 H2(g)", "rev-vdW-DF2": 5.28, "r²SCAN+rVV10": 5.39, "optB88-vdW": 5.17, "RPBE": 9.19, "range": "4.02 eV, 64% of their mean size (0.22 eV without RPBE)", "signs": "agree"}, "in_rev-vdW-DF2": {"bonded": "B to 4 Rh; C to 1 Rh (×3); O to 2 Rh", "bonds_to_the_slab_Å": {"B1–Rh(s)": [2.18, 2.19, 2.22, 2.23], "C3–Rh(s)": [2.1], "C4–Rh(s)": [2.16], "C6–Rh(s)": [2.23], "O7–Rh(s)": [2.14, 2.22]}, "own_bonds_Å": {"B1–O2": 1.38, "O2–C3": 1.43, "C3–C4": 1.5, "C4–C6": 1.43, "C6–O7": 1.35, "C6–C8": 1.54, "C8–F9": 1.35, "C8–F10": 1.36, "C8–F11": 1.35, "C3–C12": 1.54, "C12–F13": 1.35, "C12–F14": 1.36, "C12–F15": 1.35}, "bader_charge_e": -0.65, "bader_charges_e": {"B1": 0.9, "O2": -1.27, "C3": 0.41, "C4": -0.07, "C6": 0.56, "O7": -0.97, "C8": 1.75, "F9": -0.64, "F10": -0.61, "F11": -0.64, "C12": 1.74, "F13": -0.61, "F14": -0.64, "F15": -0.64}, "work_function_eV": {"clean": 5.14, "with_it": 5.5}, "d_band_centre_of_the_bonded_atoms_when_clean_eV": -1.74, "largest_move_of_a_slab_atom_Å": 0.2, "wavenumbers_cm-1": "47 53 57 64 77 83 124 155 183 197 230 254 301 306 314 339 369 426 434 443 454 477 503 539 553 593 639 679 699 767 801 879 941 979 1058 1074 1080 1094 1111 1131 1182 1204 1285 1387 3025", "poses_and_their_eV_above_it_on_the_structures_mesh": [["B to 4 Rh; C to 1 Rh (×3); O to 2 Rh", 0.0], ["B to 4 Rh; C to 1 Rh (×3); O to 2 Rh", 0.15], ["B to 3 Rh; C to 1 Rh (×3); O to 1 Rh", 0.17], ["B to 3 Rh; C to 1 Rh (×3); O to 2 Rh", 0.23]], "structure_Å": "B1 0.00 0.00 0.31; O2 0.72 0.16 1.48; C3 1.95 0.87 1.37; C4 1.65 2.33 1.40; H5 0.60 2.52 1.65; C6 2.50 3.46 1.64; O7 3.85 3.50 1.66; C8 1.88 4.54 2.55; F9 0.62 4.88 2.18; F10 1.81 4.06 3.81; F11 2.61 5.68 2.60; C12 2.78 0.33 2.54; F13 2.21 0.65 3.73; F14 4.05 0.82 2.58; F15 2.88 -1.02 2.50; Rh(s) 0.23 1.45 -1.36; Rh(s) 0.80 -1.18 -1.35; Rh(s) -1.97 1.00 0.02; Rh(s) -1.42 -1.63 0.02; Rh(s) 2.70 0.58 -0.58; Rh(s) 2.06 3.22 -0.53; Rh(s) 4.02 4.99 0.02; Rh(s) 4.58 2.35 0.01"}, "run_times": ["a search for a fragment's poses with the learned potential PET-MAD (135 atoms): 1,398 s on 16 vCPUs (AMD EPYC).", "relaxations with a learned potential, and not DFT (135 atoms): 32 s on one shared H100.", "rev-vdW-DF2 relaxation of a slab, 5 runs (120 to 135 atoms): 124 to 924 s each on 16 vCPUs (AMD EPYC, Intel Xeon).", "rev-vdW-DF2 single point on a slab, with a search for lower electronic states, 3 runs (120 to 135 atoms): 351 to 842 s each on 16 vCPUs (Intel Xeon).", "r²SCAN+rVV10 single point on a slab, with a search for lower electronic states, 2 runs (120 to 135 atoms): 295 to 408 s each on 16 vCPUs (AMD EPYC).", "optB88-vdW single point on a slab, with a search for lower electronic states, 2 runs (120 to 135 atoms): 85 to 399 s each on 16 vCPUs (AMD EPYC, Intel Xeon).", "RPBE single point on a slab, with a search for lower electronic states, 2 runs (120 to 135 atoms): 114 to 174 s each on 16 vCPUs (AMD EPYC, Intel Xeon).", "rev-vdW-DF2 force constants of an adsorbate by finite differences in the DFT code, 3 runs (135 atoms): 2,063 to 2,875 s each on 16 vCPUs (Intel Xeon)."]}